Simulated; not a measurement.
{"title": "Selective deposition: a molecule's loss from a full layer of Hthd [2,2,6,6-tetramethyl-3,5-heptanedione (enol)] on bare Cu(111), by H₂O [water]", "notation": "A star marks what is bound to the surface. Where an atom or a bond is called the face's, it may be the layer's.", "scope": "Only a few sorts of loss were searched, and “the by-product” is whatever leaves the layer. The co-reactant has to react within the layer. Any that splits elsewhere on the metal and diffuses in is left out. No other isomer of what leaves was searched.", "series": [{"series": "Selective deposition: a molecule's loss from a layer of Hthd [2,2,6,6-tetramethyl-3,5-heptanedione (enol)] on each surface, by H₂O [water]", "what_changes": "the surface"}, {"series": "Selective deposition: a molecule's loss from a layer of each inhibitor on bare Cu(111), by H₂O [water]", "what_changes": "the inhibitor"}, {"series": "Selective deposition: a molecule's loss from a layer of Hthd [2,2,6,6-tetramethyl-3,5-heptanedione (enol)] on bare Cu(111), by each co-reactant", "what_changes": "the co-reactant"}], "method": {"slab": "The slab was cut from the bulk crystal, with 4 atomic layers. The lowest 2 are held at the bulk's places. Its pattern was then repeated in a wider cell. It carries a layer of C₁₁H₁₉O₂ from Hthd, held by O–Cu bonds (Hthd → C₁₁H₁₉O₂* + ½ H₂), with 2 in the cell, or 1.3 per nm². Learned potentials proposed that packing, and it's full by our own criterion. For each sort of loss up to three molecules were tried, from the half that the potential finds better held (or the nearest pairs, for a disulfide), and the easiest is given. A weaker one may go sooner, and the last ones later. For this record DFT relaxed all but the 54 held atoms of the slab's 172 (Cu₁₀₈C₂₂H₃₈O₄), in a periodic cell of 13.08 by 13.08 Å at 120° (1.48 nm²) that is 27.5 Å high.", "dft": "Plane-wave PAW DFT, with a cutoff of 540 eV (around which the plane waves fade out), a 2×2 mesh of k-points shifted from Γ by 0.5 and 0.5 of a step, Gaussian smearing of 0.2 eV and a dipole correction. Each gas is one molecule in a box, at the same cutoff. Structures were converged on r²SCAN+rVV10's own forces, to 0.03 eV/Å unless a doubt says otherwise, by our optimiser, in which a learned potential only chooses the next point. Each energy is then a single point with a search for lower electronic states, magnetic ones included. The values in optB88-vdW, rev-vdW-DF2 and RPBE are such single points on r²SCAN+rVV10's structures, and not those methods' own minima or saddles. RPBE has no dispersion term, so can put a state that dispersion binds, as it does a large adsorbed molecule, far too high.", "search_for_poses": "The bound state is the lowest unreacted one that the searches for reactions met, so only places near the reacting sites were tried.", "search_for_reactions": "The sorts of reaction were chosen by rule, from the molecule's groups and the face's sites. Each was searched with the potential PET-MAD (PET-MAD-S 1.6, learned from r²SCAN without spin), with D3(BJ) added, from many docked starts at a few sites of each kind, by climbing from half-made bonds and by driving them. DFT followed the likeliest paths of the likeliest sorts, going by their tops and by how firmly their products are held. A product is its own path's, and a lower one may lie at another site. A saddle has a negative curvature in DFT, and was followed down on both sides. No barrier was searched for between the gas, the bound state and a path's own start. A lower path, or another reaction altogether, may exist.", "states": "All of these are r²SCAN+rVV10's, unless a key names another method. An atom's number is its place in the cell, and a bonded neighbour is any atom within about 1.3 times the sum of the covalent radii, which at a saddle can be a mere contact. Energies count from the surface before the step, with any arriving gas far away. An imaginary wavenumber is from DFT's curvature along a direction that the optimiser's model gave, so its size is a lower limit. Where a molecule has no bound empty level, its LUMO is a state of its box. A d band's centre is taken from 10 eV below the Fermi level to 5 eV above. The dipole is the whole cell's, and is positive where its positive end is on top. Lists of vibrations hold the other atoms still, and so can give a smaller imaginary one. Positions are those of the molecule and the atoms that hold it, with the vacuum along +z."}, "known_errors": ["This method's transition states missed our check against measurements: r²SCAN+rVV10 put 18 of 19, mostly of small molecules on silicon and metals, lower against the gas than experiments do, and was off by 0.38 eV on average (76% of their mean size, or 3.7 decades in a rate at 250 °C), and rev-vdW-DF2 by 0.30 eV (59%). A second check judged r²SCAN+rVV10's mean errors by pass marks that we fixed beforehand. Its measurements are mostly of small molecules, and its desorptions mostly of weakly bound ones, near 200 K. The 55 free-energy barriers to desorption from metals were 22% off, mostly too high, which passes, but is no better than guessing one value for all (rev-vdW-DF2 was 30% off, mostly too low, and misses). Without Au and Ag r²SCAN+rVV10's error is 32%, which would miss. The 31 on bare oxides and graphite were 18% off, which passes (rev-vdW-DF2 was 29% off, and misses). The 20 prefactors of desorption were 1.5 decades off, mostly too high, which only just passes, but is no better than guessing one value for all. The 16 free-energy barriers to a first reaction on metals were 26% off, mostly too low, which misses (rev-vdW-DF2 was 26% off, mostly too low, and misses). The 14 free-energy barriers to a layer's decomposition on metals were 51% off, mostly too high, which misses, and is no better than guessing one value for all (rev-vdW-DF2 was 50% off, and misses). The worst was four times too high, in a perfect layer that left its fragments no free site, and 3 more layers gave no value. The 10 chances that a precursor reacts at a collision were 4.2 decades off, too high in 8, which misses, and is no better than guessing one value for all (rev-vdW-DF2 was 4.0 decades off, too high in 8, and misses). About half of those references are our estimates from the dose that saturates a face, whereas the calculation is for its best site. The 12 chances that H₂ or CH₄ reacts at a collision with a metal were 1.6 decades off, too high in 12, which passes (rev-vdW-DF2 was 1.0 decades off, too high in 10, and passes). The 43 full layers' densities were 27% off, which misses. On metals the outcome was right for 42 of 43 molecules that react on heating, and 18 of 27 that leave whole, which misses. Another 5 of its slowest cases hadn't ended. No rate was checked for a precursor of Mo, Ru or Hf, on a native oxide, or for any precursor on a layer.", "Outside the rates, energies are electronic ones, extrapolated to no smearing, with no zero-point, thermal or entropy terms and no spin–orbit coupling. They hold for this slab and coverage, and the slab's size wasn't varied for this case.", "The layer is one small, perfect patch, and its neighbours' rearranging adds noise to every energy. A molecule beside a gap, a step or an earlier loss may go much sooner. One that has made further bonds to the face or to its neighbours, which this layer leaves out, may go much later.", "These are calculated steps on ideal slabs, and no forecast of whether or where a film grows, even where the methods agree. A rule that we built on such steps called 22 of 50 published cases of selective deposition rightly (44%), where always saying “no selectivity” gets 25."], "doubts": ["Some of these results are doubtful; see the notes after them."], "binding": {"value": {"quantity": "adsorption energy, which is negative where it binds. With its sign turned it's the barrier to desorption, if none lies in the way of adsorption", "eV": {"r²SCAN+rVV10": -0.71, "optB88-vdW": -0.79, "rev-vdW-DF2": -0.69, "RPBE": -0.3}, "agreement": "The slab's 3 methods with dispersion agree on the sign, and span 0.10 eV, or 14% of r²SCAN+rVV10's value. RPBE, without dispersion, has the same sign as r²SCAN+rVV10."}, "held_by": "1 bond between its O and the face's Cu and 2 hydrogen bonds between its H and the face's O", "shortest_distances_Å": {"its O to the face's Cu": 2.12, "its H to the face's O": 1.7}, "states": {"the surface alone": {"bonded_neighbours_Å": {"Cu83": "9 Cu at 2.47 to 2.54", "O114": "C113 1.28, Cu99 2.12, Cu82 2.13"}, "bader_charges_e": {"Cu83": -0.04, "O114": -1.24}, "work_function_eV": 3.3, "d_band_centres_from_the_fermi_level_eV": {"Cu83": -2.66}, "dipole_e_Å": 1.37}, "the free molecule": {"bonded_neighbours_Å": {"O173": "H174 0.96, H175 0.96", "H174": "O173 0.96"}, "bader_charges_e": {"O173": -1.13, "H174": 0.57}, "homo_lumo_gap_eV": {"r²SCAN+rVV10": 7.22}}, "the bound molecule": {"bonded_neighbours_Å": {"Cu83": "O173 2.12, 9 Cu at 2.48 to 2.60", "O114": "C113 1.28, Cu82 2.06", "O173": "H175 0.98, H174 0.99, Cu83 2.12", "H174": "O173 0.99"}, "bader_charges_e": {"Cu83": 0.16, "O114": -1.25, "O173": -1.21, "H174": 0.63, "sum over the atoms from the gas": 0.03}, "work_function_eV": 3.49, "dipole_e_Å": 1.22}}, "vibrations": {"method": "r²SCAN+rVV10, harmonic, with imaginary wavenumbers written as negative", "moving_atoms": "H2O3", "zero_point_energy_less_the_reactants_eV": 0.11, "wavenumbers_per_cm": [3588, 3294, 1641, 975, 906, 877, 729, 421, 397, 327, 318, 237, 202, 181, 129]}, "positions_Å": "Cu82 -1.45 5.06 12.26; Cu83 -1.44 2.46 12.20; C113 -1.84 5.66 15.22; O114 -1.23 5.02 14.30; O173 -1.37 2.37 14.32; H174 -1.16 3.33 14.44; H175 -2.33 2.39 14.48"}, "reactions": [{"sort": "the group's replacement by the co-reactant", "equation": "C₁₁H₁₉O₂* + H₂O → Hthd + OH*", "reacting_bonds": {"where_the_path's_search_began": "at a Cu atom bonded to nine Cu, for the first molecule that was tried", "bonds_to_form": ["H174–O117"], "bonds_to_break": ["O173–H174"], "pairs_that_the_search_drew_together": ["O173–Cu98"], "bonds_free_to_break_or_stay": ["O114–Cu82", "O114–Cu99", "O117–Cu89", "O117–Cu93", "O117–Cu94"]}, "outcome": "One saddle was found on the path.", "values": [{"quantity": "barrier, from the bound molecule to the highest saddle", "eV": {"r²SCAN+rVV10": 0.43, "optB88-vdW": 0.4, "rev-vdW-DF2": 0.35, "RPBE": 0.04}, "agreement": "The slab's 3 methods with dispersion span 0.08 eV, or 19% of r²SCAN+rVV10's value."}, {"quantity": "energy of the highest saddle, from the reactants apart", "eV": {"r²SCAN+rVV10": -0.28, "optB88-vdW": -0.38, "rev-vdW-DF2": -0.34, "RPBE": -0.26}, "agreement": "The slab's 3 methods with dispersion agree on the sign, and span 0.10 eV, or 36% of r²SCAN+rVV10's value. RPBE, without dispersion, has the same sign as r²SCAN+rVV10."}, {"quantity": "reaction energy with all the products on the surface, from the reactants apart", "eV": {"r²SCAN+rVV10": -0.29, "optB88-vdW": -0.41, "rev-vdW-DF2": -0.37, "RPBE": -0.35}, "agreement": "The slab's 3 methods with dispersion agree on the sign, and span 0.12 eV, or 41% of r²SCAN+rVV10's value. RPBE, without dispersion, has the same sign as r²SCAN+rVV10."}, {"quantity": "reaction energy with the by-product in the gas, from the reactants apart", "eV": {"r²SCAN+rVV10": 0.67, "optB88-vdW": 0.68, "rev-vdW-DF2": 0.37, "RPBE": -1.36}, "agreement": "The slab's 3 methods with dispersion agree on the sign, and span 0.31 eV, or 46% of r²SCAN+rVV10's value. RPBE, without dispersion, has the opposite sign to r²SCAN+rVV10."}, {"quantity": "desorption energy of the by-product, which includes the surface's relaxation afterwards, with no barrier searched for", "eV": {"r²SCAN+rVV10": 0.96, "optB88-vdW": 1.09, "rev-vdW-DF2": 0.74, "RPBE": -1.01}, "agreement": "The slab's 3 methods with dispersion agree on the sign, and span 0.35 eV, or 36% of r²SCAN+rVV10's value. RPBE, without dispersion, has the opposite sign to r²SCAN+rVV10."}], "states": [{"state": "the path's start", "is": "a minimum", "energy_eV": -0.44, "lengths_Å": {"H174–O117": 1.6, "O173–H174": 1.0, "O173–Cu98": 2.16, "O114–Cu82": 1.99, "O114–Cu99": 3.68, "O117–Cu89": 3.2, "O117–Cu93": 3.32, "O117–Cu94": 2.12}, "other_bonds_since_the_reactants": "Cu83–O173 formed, and Cu86–O146 and Cu106–O149 parted"}, {"state": "the saddle", "is": "a saddle", "energy_eV": -0.28, "lengths_Å": {"H174–O117": 1.17, "O173–H174": 1.23, "O173–Cu98": 2.05, "O114–Cu82": 2.01, "O114–Cu99": 3.02, "O117–Cu89": 3.47, "O117–Cu93": 3.03, "O117–Cu94": 2.79}, "angles_deg": {"O173–H174–O117": 166, "Cu89–O117–H174": 110, "Cu93–O117–H174": 90, "Cu94–O117–H174": 65}, "imaginary_wavenumber_per_cm": 386, "bonded_neighbours_Å": {"Cu82": "O114 2.01, 9 Cu at 2.51 to 2.59", "Cu89": "9 Cu at 2.46 to 2.54", "Cu93": "9 Cu at 2.47 to 2.53", "Cu94": "9 Cu at 2.42 to 2.65", "Cu98": "O173 2.05, 9 Cu at 2.47 to 2.62", "Cu99": "9 Cu at 2.45 to 2.57", "O114": "C113 1.26, Cu82 2.01", "O117": "H174 1.17, C116 1.29", "O173": "H175 0.98, H174 1.23, Cu83 2.05, Cu98 2.05", "H174": "O117 1.17, O173 1.23"}, "bader_charges_e": {"Cu82": 0.21, "Cu89": -0.01, "Cu93": 0.01, "Cu94": 0.11, "Cu98": 0.17, "Cu99": 0.0, "O114": -1.23, "O117": -1.24, "O173": -1.23, "H174": 0.65}, "work_function_eV": 3.51, "dipole_e_Å": 1.2, "other_bonds_since_the_reactants": "Cu83–O173 formed, and Cu106–O149 parted"}, {"state": "the path's end", "is": "a minimum", "energy_eV": -0.29, "lengths_Å": {"H174–O117": 1.06, "O173–H174": 1.41, "O173–Cu98": 2.02, "O114–Cu82": 2.04, "O114–Cu99": 3.01, "O117–Cu89": 3.53, "O117–Cu93": 3.11, "O117–Cu94": 2.9}, "bonded_neighbours_Å": {"Cu82": "O114 2.04, 9 Cu at 2.51 to 2.59", "Cu89": "9 Cu at 2.46 to 2.53", "Cu93": "9 Cu at 2.47 to 2.53", "Cu94": "9 Cu at 2.42 to 2.65", "Cu98": "O173 2.02, 9 Cu at 2.48 to 2.62", "Cu99": "9 Cu at 2.46 to 2.56", "O114": "C113 1.25, Cu82 2.04", "O117": "H174 1.06, C116 1.31", "O173": "H175 0.97, Cu83 2.02, Cu98 2.02", "H174": "O117 1.06"}, "bader_charges_e": {"Cu82": 0.2, "Cu89": -0.01, "Cu93": 0.01, "Cu94": 0.1, "Cu98": 0.18, "Cu99": 0.0, "O114": -1.23, "O117": -1.24, "O173": -1.22, "H174": 0.66}, "work_function_eV": 3.45, "dipole_e_Å": 1.25, "other_bonds_since_the_reactants": "Cu83–O173 formed, and Cu106–O149 parted"}, {"state": "the surface after the step", "is": "a minimum", "lengths_Å": {"O173–Cu98": 1.99}, "bonded_neighbours_Å": {"Cu82": "9 Cu at 2.47 to 2.57", "Cu89": "9 Cu at 2.46 to 2.55", "Cu93": "9 Cu at 2.47 to 2.56", "Cu94": "O173 1.99, 9 Cu at 2.45 to 2.70", "Cu98": "O173 1.99, 9 Cu at 2.45 to 2.73", "Cu99": "9 Cu at 2.45 to 2.55", "O173": "H175 0.96, Cu98 1.99, Cu83 1.99, Cu94 1.99"}, "bader_charges_e": {"Cu82": -0.02, "Cu89": -0.04, "Cu93": -0.02, "Cu94": 0.2, "Cu98": 0.21, "Cu99": -0.03, "O173": -1.2}, "work_function_eV": 3.86, "dipole_e_Å": 0.91, "other_bonds_since_the_reactants": "Cu83–O173 and Cu94–O173 formed, and Cu106–O149 parted"}, {"state": "the leaving gas", "is": "a molecule of C₁₁H₂₀O₂", "lengths_Å": {"H174–O117": 1.03}, "bonded_neighbours_Å": {"O114": "C113 1.25", "O117": "H174 1.03, C116 1.32", "H174": "O117 1.03"}, "bader_charges_e": {"O114": -1.2, "O117": -1.2, "H174": 0.65}, "homo_lumo_gap_eV": {"r²SCAN+rVV10": 4.04}}], "vibrations_at_its_top": {"method": "r²SCAN+rVV10, harmonic, with imaginary wavenumbers written as negative", "moving_atoms": "C11H21O4", "zero_point_energy_less_the_reactants_eV": 0.0, "wavenumbers_per_cm": [3484, 3238, 3103, 3092, 3090, 3088, 3087, 3083, 3079, 3079, 3077, 3068, 3053, 3048, 3013, 3012, 3007, 2992, 2980, 2963, 1584, 1557, 1528, 1509, 1504, 1497, 1494, 1486, 1483, 1477, 1471, 1466, 1460, 1458, 1456, 1451, 1407, 1404, 1374, 1369, 1365, 1361, 1327, 1287, 1258, 1236, 1231, 1212, 1208, 1195, 1148, 1042, 1038, 1035, 1027, 990, 965, 956, 948, 944, 938, 936, 934, 884, 877, 827, 805, 777, 743, 724, 714, 704, 577, 525, 487, 456, 437, 385, 383, 377, 368, 356, 348, 333, 327, 311, 301, 284, 276, 273, 247, 241, 237, 234, 222, 189, 155, 136, 115, 90, 78, 58, 42, 36, 31, 20, -2, -417]}, "positions_Å": {"the saddle": "Cu82 -1.44 5.05 12.24; Cu83 -1.43 2.50 12.18; Cu89 -5.86 5.03 12.12; Cu93 -5.85 2.50 12.13; Cu94 -3.72 3.83 12.09; Cu98 -3.68 1.21 12.16; Cu99 -3.67 6.31 12.12; C109 0.32 4.30 15.66; C110 -0.75 5.35 16.02; C111 -0.37 6.71 15.43; C112 -0.84 5.47 17.54; C113 -2.06 4.87 15.36; O114 -2.07 4.71 14.11; C115 -3.21 4.63 16.16; C116 -4.36 3.97 15.75; O117 -4.44 3.22 14.71; C118 -5.67 4.05 16.54; C119 -6.75 4.56 15.58; C120 -5.59 4.99 17.74; C121 -6.03 2.63 17.01; H122 0.06 3.32 16.06; H123 1.28 4.61 16.07; H124 0.43 4.21 14.57; H125 -1.12 7.47 15.66; H126 -0.29 6.65 14.33; H127 0.60 7.03 15.81; H128 -1.13 4.52 18.00; H129 -1.55 6.24 17.84; H130 0.14 5.75 17.93; H131 -3.21 5.04 17.16; H132 -6.87 3.87 14.73; H133 -7.71 4.63 16.10; H134 -6.50 5.54 15.18; H135 -6.57 5.03 18.23; H136 -4.87 4.65 18.49; H137 -5.32 6.01 17.44; H138 -6.99 2.65 17.53; H139 -5.27 2.25 17.70; H140 -6.09 1.96 16.16; O173 -2.65 1.99 13.75; H174 -3.48 2.68 14.33; H175 -2.28 1.23 14.24", "the surface after the step": "Cu82 -1.44 5.07 12.11; Cu83 -1.37 2.55 12.17; Cu89 -5.85 5.03 12.13; Cu93 -5.87 2.51 12.11; Cu94 -3.70 3.86 12.19; Cu98 -3.72 1.16 12.17; Cu99 -3.65 6.30 12.13; O173 -2.92 2.48 13.41; H175 -2.88 2.38 14.37"}}], "rates": {"about": "Rates are by transition-state theory, from each named method's energies on r²SCAN+rVV10's structures, with a value for each temperature. The spread is the range of the methods' logarithms. rev-vdW-DF2 and optB88-vdW are close kin, so their agreement shows little. Gases are ideal, with their translation, rigid rotation, symmetry number and spin. Calculated vibrations are r²SCAN+rVV10's harmonic ones, of the whole molecule and of the surface's light atoms that it engages. A small imaginary one counts as real, and any under 50 cm⁻¹ is raised to that. Every site is taken to cover 0.2 nm², to match the calculated one, to ignore its neighbours and to trap each molecule that strikes it while it's empty. Desorption follows from that by detailed balance. “At once” marks a constant over kT/h, about 10¹³ s⁻¹, where this theory fails and no spread is given. A reaction's rate is how fast an unreacted site is converted for good, if that were its only reaction. A layer's group that leaves as a molecule counts as lost only once it's in the gas. The rate includes the wait for a molecule, so it can't exceed the collisions, and methods that all reach that limit may still differ on the barrier. Tunnelling, other conformers and a weakly bound molecule's free gliding are left out, so the spread isn't the whole error. These are single steps on an ideal face, and not rates of growth.", "celsius": [150, 250, 350, 450], "gas_pressure_Pa": 10, "log10_collisions_with_a_site_per_second": [4.8, 4.7, 4.7, 4.7], "the_whole_molecule": {"vibrations": "calculated", "entropy_of_adsorption_J_per_mol_K_at_250_C_and_1_bar": -149, "desorption": {"log10_prefactor_per_second_at_250_C": 16.3, "arrhenius_activation_energy_eV_at_250_C": {"r²SCAN+rVV10": 0.61, "rev-vdW-DF2": 0.59, "optB88-vdW": 0.68}, "log10_rate_constant_per_second": {"r²SCAN+rVV10": [9.1, 10.5, 11.4, 12.0], "rev-vdW-DF2": [9.2, 10.6, 11.5, 12.1], "optB88-vdW": [8.2, 9.7, 10.8, 11.5], "spread": [1.0, 0.9, 0.7, 0.6]}}, "log10_share_of_sites_taken_if_it_did_not_react": {"r²SCAN+rVV10": [-4.3, -5.7, -6.7, -7.4], "rev-vdW-DF2": [-4.5, -5.9, -6.8, -7.5], "optB88-vdW": [-3.4, -5.0, -6.1, -6.8], "spread": [1.1, 0.9, 0.7, 0.7]}}, "reactions": [{"equation": "C₁₁H₁₉O₂* + H₂O → Hthd + OH*", "vibrations": "calculated", "over_its_transition_state_from_the_bound_molecule": {"log10_prefactor_per_second_at_250_C": 12.3, "arrhenius_activation_energy_eV_at_250_C": {"r²SCAN+rVV10": 0.32, "rev-vdW-DF2": 0.25, "optB88-vdW": 0.3}, "log10_rate_constant_per_second": {"r²SCAN+rVV10": [8.5, 9.2, 9.7, 10.1], "rev-vdW-DF2": [9.4, 9.9, 10.3, 10.6], "optB88-vdW": [8.7, 9.4, 9.9, 10.2], "spread": [0.9, 0.7, 0.6, 0.5]}}, "log10_reverse_rate_constant_per_second": {"r²SCAN+rVV10": ["at once", "at once", "at once", "at once"], "rev-vdW-DF2": ["at once", "at once", "at once", "at once"], "optB88-vdW": ["at once", "at once", "at once", 13.2]}, "desorption_of_its_by_product": {"log10_prefactor_per_second_at_250_C": 18.0, "arrhenius_activation_energy_eV_at_250_C": {"r²SCAN+rVV10": 0.93, "rev-vdW-DF2": 0.7, "optB88-vdW": 1.05}, "log10_rate_constant_per_second": {"r²SCAN+rVV10": [7.0, 9.1, 10.5, 11.5], "rev-vdW-DF2": [9.7, 11.3, 12.4, 13.1], "optB88-vdW": [5.5, 7.9, 9.5, 10.7], "spread": [4.2, 3.4, 2.9, 2.4]}}, "log10_chance_that_a_colliding_molecule_reacts_before_it_leaves": {"r²SCAN+rVV10": [-7.1, -5.5, -4.5, -3.7], "rev-vdW-DF2": [-3.5, -2.6, -2.1, -1.9], "optB88-vdW": [-7.2, -5.6, -4.5, -3.8], "spread": [3.7, 3.0, 2.4, 1.9]}, "log10_rate_per_site_per_second": {"r²SCAN+rVV10": [-2.3, -0.8, 0.2, 1.0], "rev-vdW-DF2": [1.3, 2.1, 2.6, 2.8], "optB88-vdW": [-2.4, -0.9, 0.1, 0.9], "spread": [3.7, 3.0, 2.5, 1.9]}}]}, "notes_on_the_results": {"doubts": ["The face has rearranged under the bound molecule, in that 3 of its Cu–O bonds parted. The binding includes that, and no barrier to it was searched for."]}, "run_times": ["r²SCAN+rVV10 relaxation, with the learned potential PET-MAD choosing the steps, 5 runs (142 to 175 atoms): 324 to 1,550 s each on 16 vCPUs (AMD EPYC, Intel Xeon).", "r²SCAN+rVV10 single point, with a search for lower electronic states, 8 runs (142 to 175 atoms): 1,068 to 3,458 s each on 16 vCPUs (AMD EPYC, Intel Xeon).", "r²SCAN+rVV10 relaxation of a molecule in the DFT code, with the learned potential PET-MAD choosing the steps (3 atoms): 14 s on 8 vCPUs (AMD EPYC).", "r²SCAN+rVV10 single point of a molecule in the DFT code, with a search for lower electronic states (3 atoms): 15 s on 8 vCPUs (AMD EPYC).", "search for the step's paths with the learned potential PET-MAD and D3(BJ) (175 atoms): 6,919 s on 32 vCPUs (AMD EPYC).", "r²SCAN+rVV10 search for saddles and their ends in the DFT code, with the learned potential PET-MAD choosing the steps (175 atoms): 21,252 s on 16 vCPUs (Intel Xeon).", "r²SCAN+rVV10 relaxation of a molecule in the DFT code, with the learned potential PET-MAD choosing the steps (33 atoms): 47 s on 16 vCPUs (AMD EPYC).", "r²SCAN+rVV10 single point of a molecule in the DFT code, with a search for lower electronic states (33 atoms): 30 s on 16 vCPUs (AMD EPYC).", "anneals by molecular dynamics, and relaxations with a learned potential, and not DFT (142 atoms): 48 s on one shared H100.", "rev-vdW-DF2 single point of a molecule in the DFT code, with a search for lower electronic states (3 atoms): 9 s on 8 vCPUs (AMD EPYC).", "optB88-vdW single point of a molecule in the DFT code, with a search for lower electronic states (3 atoms): 16 s on 8 vCPUs (AMD EPYC).", "RPBE single point of a molecule in the DFT code, with a search for lower electronic states (3 atoms): 6 s on 8 vCPUs (AMD EPYC).", "rev-vdW-DF2 single point of a molecule in the DFT code, with a search for lower electronic states (33 atoms): 68 s on 16 vCPUs (Intel Xeon).", "optB88-vdW single point of a molecule in the DFT code, with a search for lower electronic states (33 atoms): 46 s on 16 vCPUs (AMD EPYC).", "RPBE single point of a molecule in the DFT code, with a search for lower electronic states (33 atoms): 47 s on 16 vCPUs (Intel Xeon).", "rev-vdW-DF2 single point, with a search for lower electronic states (172 atoms): 1,315 s on 16 vCPUs (Intel Xeon).", "optB88-vdW single point, with a search for lower electronic states (172 atoms): 644 s on 16 vCPUs (AMD EPYC).", "RPBE single point, with a search for lower electronic states (172 atoms): 2,066 s on 16 vCPUs (Intel Xeon).", "rev-vdW-DF2 single points on 4 structures in the DFT code, with a search for lower electronic states (175 atoms): 2,733 s on 16 vCPUs (AMD EPYC).", "optB88-vdW single points on 4 structures in the DFT code, with a search for lower electronic states (175 atoms): 6,055 s on 16 vCPUs (Intel Xeon).", "RPBE single points on 4 structures in the DFT code, with a search for lower electronic states (175 atoms): 2,087 s on 16 vCPUs (AMD EPYC).", "r²SCAN+rVV10 force constants by finite differences in the DFT code, 16 runs (33 to 175 atoms): 847 to 11,573 s each on 16 vCPUs (AMD EPYC, Intel Xeon).", "r²SCAN+rVV10 force constants by finite differences in the DFT code (3 atoms): 57 s on 8 vCPUs (AMD EPYC)."]}